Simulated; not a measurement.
{"subject": "Diffusion of B as an interstitial along the coincidence interface of RuAl(110) with Ta-terminated WC-type TaN(0001)", "series": ["Interstitials diffusing along the coincidence interface of RuAl(110) with Ta-terminated WC-type TaN(0001), in which the moving element changes", "Diffusion of B as an interstitial along interfaces of RuAl (CsCl type), in which the liner or cap changes"], "method": "Plane-wave PAW r²SCAN, at a cutoff of 510 eV, with no spin–orbit coupling, zero-point energy, tunnelling or entropy. The periodic cell has 284 sites and one defect, 10.3 Å from its images. Its size is fixed, as are the atoms at its second interface, 13.0 Å away through the RuAl and 11.0 Å on the other side. The perfect crystal's cell has 128 sites, and meshes that are about as dense. A learned potential proposed the defect's forms and the hops between them, some of several atoms at once, from 4.5 Å into the RuAl, where heights are negative, to 1.0 Å beyond the interface. The guest wasn't tried on the sites of the TaN or inside that, where it may lie lower. An optimiser of ours then relaxed on r²SCAN's forces the forms that might be lowest, and the forms and saddles of the lowest routes, aiming at 0.03 eV/Å, on 3 k-points and with a Gaussian smearing of 0.25 eV. Those runs had no spin. Hops in which atoms pass from site to site in a ring round the cell, or that take an antisite about half its width from the rest of the defect, were left out. Each relaxed hop was traced from end to end, in steps that move no atom by more than about 1 Å, so a short one may have no points but its ends and its top. No frequencies were calculated. Each energy is a single point on 18 k-points, with a search for lower electronic states, extrapolated from a smearing of 0.15 eV. There the program solves a few k-points and interpolates to the rest, and the search's trials take a coarser mesh. The other methods are such single points on r²SCAN's deciding structures, on 18 k-points, scaled to their own volume of RuAl: PBEsol (480 eV, lengths × 0.9975) and RPBE (480 eV, lengths × 1.0131). Lengths, charges and moments are r²SCAN's. A route is a chain of hops that carries B on without end, at least partly along the named direction, and its migration barrier is its highest point over that defect's lowest form. Each migration barrier counts from the lowest state in its own cell, so where the interface binds the mover it can have a higher one than the crystal and still carry more.", "known_errors": "In random cases without a gap, a second search, twice as hard and on another potential, changed the easiest direction's value by 0.03 eV on average (2% of the mean value), and by over 0.1 eV in 4 of 32, and the other direction's by 0.02 eV on average (1% of the mean value), and by over 0.1 eV in 3 of 32. In tests, mostly of metals' grain boundaries, a new search in a cell of about twice the area changed the easiest direction's value by 0.15 eV on average (8% of the mean value), and by over 0.1 eV in 7 of 12, and the other direction's by 0.13 eV on average (6% of the mean value), and by over 0.1 eV in 3 of 11. One ordered boundary or interface at 0 K isn't a real one, which is more disordered and has many routes.", "lab_check": "This sort missed its lab check, of activation energies along wires' interfaces. Differences between liners or caps were off by 0.39 eV, or 128% of their measured size. Real liners and caps are often amorphous, and ours are crystals.", "clean_interface": {"method": "r²SCAN", "surface_cells_of_wire_and_partner": [6, 10], "angle_between_their_shortest_lattice_vectors_deg": 24.7, "wire_strain_percent": 0, "partner_principal_strains_percent": [1.6, -0.5], "wire_thickness_A": 13.0, "partner_thickness_A": 11.1, "wire_atoms_in_a_full_layer": 24, "wire_atoms_added_at_the_interface": 0, "wires_outer_layers": [{"atoms": 24, "spacing_from_the_partners_first_layer_A": 2.37}], "pairs_across_the_interface": {"Al-N": {"shortest_A": 3.94}, "Al-Ta": {"shortest_A": 2.65, "within_3.49_A": {"pairs_per_nm2": 17.2, "mean_A": 2.93}}, "Ru-N": {"shortest_A": 3.7}, "Ru-Ta": {"shortest_A": 2.45, "within_3.79_A": {"pairs_per_nm2": 31.8, "mean_A": 3.04}}}, "work_of_separation_J_m2": 5.07, "work_of_parting_one_layer_within_the_wire_J_m2": 4.23, "found_by": "learned potentials' searches over translations and the number of the wire's formula units, with the lowest forms relaxed in r²SCAN. The orientation and termination were chosen, and the interface was kept sharp."}, "in_the_perfect_crystal": [{"defect": "B as an interstitial", "searched": {"PET-MAD": {"starts": 23, "forms": 2, "paths": 13}, "r²SCAN": {"forms": 1, "paths": 1, "further_tops_looked_at": 1}}, "forms": [{"form": "A", "B": {"neighbours_A": {"Al": [1.97, 1.97], "Ru": [2.04, 2.04, 2.04, 2.04]}, "next_atom_beyond_those_A": 3.35, "Voronoi_volume_A3": 8.2, "Bader_charge_e": -1.06}, "over_the_lowest_form_eV": {"r²SCAN": 0.0}}], "main_hops": [{"hop": 1, "between_forms": ["A", "A"], "atoms_that_move_A": [["B", 2.11]], "B_at_the_top": {"neighbours_A": {"Ru": [1.83, 2.1, 2.36, 2.37], "Al": [1.92, 2.43, 2.43]}, "next_atom_beyond_those_A": 2.8, "Voronoi_volume_A3": 9.4, "Bader_charge_e": -0.55}, "top_over_its_two_ends_eV": {"r²SCAN": [1.38, 1.38]}, "top_over_the_lowest_form_eV": {"r²SCAN": 1.38}}], "lowest_route_in_any_direction": {"hops_in_a_repeat": 2, "repeat_A": 2.98, "highest_hop": 1, "migration_barrier_eV": {"r²SCAN": 1.38, "PBEsol": 1.37, "RPBE": 1.3}}}], "at_the_interface": [{"defect": "B as an interstitial", "searched": {"PET-MAD": {"starts": 224, "forms": 51, "paths": 511}, "r²SCAN": {"forms": 8, "paths": 4, "further_tops_looked_at": 4}}, "forms": [{"form": "A", "B": {"height_A": -0.28, "neighbours_A": {"Al": [2.08, 2.11], "Ru": [2.13, 2.19], "Ta": [2.27, 2.27, 2.37]}, "next_atom_beyond_those_A": 3.0, "Voronoi_volume_A3": 9.7, "Bader_charge_e": -1.74}, "over_the_lowest_form_eV": {"r²SCAN": 0.0}}, {"form": "B", "B": {"height_A": -0.11, "neighbours_A": {"Ru": [1.93, 2.17], "Al": [2.06], "Ta": [2.14, 2.22, 2.28]}, "next_atom_beyond_those_A": 3.06, "Voronoi_volume_A3": 9.9, "Bader_charge_e": -1.34}, "over_the_lowest_form_eV": {"r²SCAN": 0.09}}, {"form": "C", "B": {"height_A": -0.28, "neighbours_A": {"Al": [2.06, 2.1], "Ru": [2.17, 2.25], "Ta": [2.24, 2.27, 2.33]}, "next_atom_beyond_those_A": 2.96, "Voronoi_volume_A3": 9.7, "Bader_charge_e": -1.71}, "over_the_lowest_form_eV": {"r²SCAN": 0.1}}, {"form": "D", "B": {"height_A": -4.36, "neighbours_A": {"Al": [2.0, 2.0], "Ru": [2.01, 2.04, 2.06, 2.07]}, "next_atom_beyond_those_A": 3.27, "Voronoi_volume_A3": 8.4, "Bader_charge_e": -1.02}, "over_the_lowest_form_eV": {"r²SCAN": 0.6}}, {"form": "E", "B": {"height_A": -3.25, "neighbours_A": {"Al": [1.99, 1.99], "Ru": [2.0, 2.0, 2.07, 2.23]}, "next_atom_beyond_those_A": 3.24, "Voronoi_volume_A3": 8.6, "Bader_charge_e": -1.07}, "over_the_lowest_form_eV": {"r²SCAN": 0.73}}, {"form": "F", "B": {"height_A": -4.35, "neighbours_A": {"Al": [1.97, 1.98], "Ru": [2.03, 2.04, 2.06, 2.06]}, "next_atom_beyond_those_A": 3.28, "Voronoi_volume_A3": 8.3, "Bader_charge_e": -1.06}, "over_the_lowest_form_eV": {"r²SCAN": 0.8}}, {"form": "G", "B": {"height_A": -4.35, "neighbours_A": {"Al": [1.97, 1.98], "Ru": [2.03, 2.03, 2.07, 2.07]}, "next_atom_beyond_those_A": 3.3, "Voronoi_volume_A3": 8.3, "Bader_charge_e": -1.06}, "over_the_lowest_form_eV": {"r²SCAN": 0.8}}], "main_hops": [{"hop": 1, "between_forms": ["D", "G"], "atoms_that_move_A": [["B", 2.03]], "B_at_the_top": {"height_A": -4.39, "neighbours_A": {"Ru": [1.88, 2.06], "Al": [1.97]}, "next_atom_beyond_those_A": 2.29, "Voronoi_volume_A3": 9.5, "Bader_charge_e": -0.61}, "top_over_its_two_ends_eV": {"r²SCAN": [0.99, 0.78]}, "top_over_the_lowest_form_eV": {"r²SCAN": 1.59}}, {"hop": 2, "between_forms": ["E", "F"], "atoms_that_move_A": [["B", 2.12]], "B_at_the_top": {"height_A": -4.35, "neighbours_A": {"Ru": [1.85, 2.12, 2.2], "Al": [1.94, 2.34]}, "next_atom_beyond_those_A": 2.41, "Voronoi_volume_A3": 9.4, "Bader_charge_e": -0.56}, "top_over_its_two_ends_eV": {"r²SCAN": [0.91, 0.83]}, "top_over_the_lowest_form_eV": {"r²SCAN": 1.63}}, {"hop": 3, "between_forms": ["E", "D"], "atoms_that_move_A": [["B", 2.09]], "B_at_the_top": {"height_A": -4.14, "neighbours_A": {"Ru": [1.84, 2.14, 2.19], "Al": [1.94]}, "next_atom_beyond_those_A": 2.43, "Voronoi_volume_A3": 9.4, "Bader_charge_e": -0.53}, "top_over_its_two_ends_eV": {"r²SCAN": [0.94, 1.06]}, "top_over_the_lowest_form_eV": {"r²SCAN": 1.66}}, {"hop": 4, "between_forms": ["F", "G"], "atoms_that_move_A": [["B", 2.11]], "B_at_the_top": {"height_A": -4.29, "neighbours_A": {"Ru": [1.84], "Al": [1.93]}, "next_atom_beyond_those_A": 2.15, "Voronoi_volume_A3": 9.3, "Bader_charge_e": -0.58}, "top_over_its_two_ends_eV": {"r²SCAN": [1.12, 1.11]}, "top_over_the_lowest_form_eV": {"r²SCAN": 1.92}}], "lowest_route_along_[001]": {"hops_in_a_repeat": 4, "repeat_A": {"[001]": 2.98, "[1-10]": 4.22}, "highest_hop": 4, "migration_barrier_eV": {"r²SCAN": 1.92, "PBEsol": 1.88, "RPBE": 1.75}}, "lowest_route_along_[1-10]": {"hops_in_a_repeat": 4, "repeat_A": {"[001]": 2.98, "[1-10]": 4.22}, "highest_hop": 4, "migration_barrier_eV": {"r²SCAN": 1.92, "PBEsol": 1.88, "RPBE": 1.75}}}], "result": {"in the perfect crystal": {"migration_barrier_eV": {"r²SCAN": 1.38, "PBEsol": 1.37, "RPBE": 1.3}}, "along [001]": {"migration_barrier_eV": {"r²SCAN": 1.92, "PBEsol": 1.88, "RPBE": 1.75}}, "along [1-10]": {"migration_barrier_eV": {"r²SCAN": 1.92, "PBEsol": 1.88, "RPBE": 1.75}}, "segregation_energy_eV_negative_if_bound": {"r²SCAN": -0.79, "PBEsol": -0.84, "RPBE": -0.75}, "easiest_top_over_the_lowest_state_in_the_perfect_crystal_eV": {"r²SCAN": 1.13, "PBEsol": 1.04, "RPBE": 1.0}, "easiest_direction_less_the_perfect_crystal_eV": {"r²SCAN": 0.54, "PBEsol": 0.51, "RPBE": 0.45}, "agreement": "The methods agree on the sign. In r²SCAN, PBEsol and RPBE the migration barrier is higher along the interface. They span 0.09 eV, or 17% of the largest.", "with_the_segregation_energy_counted": {"about": "That difference plus the segregation energy is the change in the activation energy of the flux that this defect carries, while it's dilute and in equilibrium with the perfect crystal. A strongly bound one soon fills its sites, and then gains less. Another defect may carry more.", "easiest_direction_less_the_perfect_crystal_eV": {"r²SCAN": -0.24, "PBEsol": -0.32, "RPBE": -0.3}, "agreement": "The methods agree on the sign. In r²SCAN, PBEsol and RPBE that flux has a lower activation energy along the interface. They span 0.08 eV, or 25% of the largest."}, "log10_rates": {"about": "The common logarithm of (kT/h) exp(−E/kT), per second, with that migration barrier as E. The prefactor is assumed, and entropies and correlation are left out, so it may be off by a few powers of ten. It's for a defect that is already there.", "at_100_C": {"easiest direction": {"r²SCAN": -13.0, "PBEsol": -12.5, "RPBE": -10.7, "spread": 2.3}, "perfect crystal": {"r²SCAN": -5.7, "PBEsol": -5.6, "RPBE": -4.7, "spread": 1.0}}, "at_400_C": {"easiest direction": {"r²SCAN": -1.2, "PBEsol": -0.9, "RPBE": 0.0, "spread": 1.2}, "perfect crystal": {"r²SCAN": 2.8, "PBEsol": 2.9, "RPBE": 3.4, "spread": 0.6}}}}, "structures": {"of": "B as an interstitial, at the interface, relaxed in r²SCAN", "cell_A": [[5.9655, 8.4365, 0.0], [-11.931, 8.4365, 0.0], [0.6049, -0.4314, 24.0188]], "interface_at_z_A": 12.01, "symbols": "Ru Al Ru Al Ru Al Ru Al Ru Al Ru Al N N N N N N N N N N Ta Ta Ta Ta Ta Ta Ta Ta Ta Ta Ru Al Ru Al Ru Al Ru Al Ru Al Ru Al N N N N N N N N N N Ta Ta Ta Ta Ta Ta Ta Ta Ta Ta Ru Al Ru Al Ru Al Ru Al Ru Al Ru Al Ru Al Ru Al Ru Al Ru Al Ru Al Ru Al Ru Al Ru Al Ru Al Ru Al Ru Al Ru Al Ru Al Ru Al Ru Al Ru Al Ru Al Ru Al Ru Al Ru Al Ru Al Ru Al Ru Al Ru Al Ta Ta Ta Ta Ta Ta Ta Ta Ta Ta N N N N N N N N N N Ta Ta Ta Ta Ta Ta Ta Ta Ta Ta N N N N N N N N N N Ta Ta Ta Ta Ta Ta Ta Ta Ta Ta Ru Al Ru Al Ru Al Ru Al Ru Al Ru Al Ru Al Ru Al Ru Al Ru Al Ru Al Ru Al Ru Al Ru Al Ru Al Ru Al Ru Al Ru Al Ru Al Ru Al Ru Al Ru Al Ru Al Ru Al Ru Al Ru Al Ru Al Ru Al Ru Al Ru Al Ta Ta Ta Ta Ta Ta Ta Ta Ta Ta N N N N N N N N N N Ta Ta Ta Ta Ta Ta Ta Ta Ta Ta N N N N N N N N N N Ta Ta Ta Ta Ta Ta Ta Ta Ta Ta B", "lowest_form_A": [[-9.37, 7.98, 0.03], [-7.83, 10.12, 0.5], [-2.6, 7.62, 24.01], [-4.74, 5.96, 0.29], [-6.54, 7.94, 0.08], [-7.87, 5.76, 0.23], [-3.02, 3.96, 0.14], [-1.65, 6.1, 0.28], [2.67, 3.87, 0.05], [1.2, 1.73, 0.28], [-0.2, 3.88, 0.05], [-1.74, 1.77, 0.51], [2.99, 4.18, 20.41], [0.58, 5.85, 20.42], [-1.83, 7.57, 20.38], [-7.12, 5.09, 20.33], [-9.5, 6.76, 20.38], [0.29, 2.91, 20.41], [-2.12, 4.57, 20.39], [-4.45, 6.33, 20.36], [-6.8, 8.03, 20.37], [-9.22, 9.69, 20.4], [2.0, 2.8, 21.87], [-0.46, 4.38, 21.86], [-2.8, 6.12, 21.86], [-5.07, 7.92, 21.83], [-7.5, 9.58, 21.88], [-0.7, 1.5, 21.91], [-3.19, 3.16, 21.86], [-5.48, 4.96, 21.84], [-7.74, 6.66, 21.81], [-10.17, 8.26, 21.85], [-6.39, 12.2, 0.03], [-4.85, 14.34, 0.5], [0.38, 11.84, 24.01], [-1.76, 10.18, 0.29], [-3.55, 12.16, 0.08], [-4.89, 9.98, 0.23], [-0.04, 8.18, 0.14], [1.33, 10.32, 0.28], [5.66, 8.09, 0.05], [4.18, 5.95, 0.28], [2.78, 8.1, 0.05], [1.24, 5.99, 0.51], [5.98, 8.4, 20.41], [3.56, 10.07, 20.42], [1.15, 11.79, 20.38], [-4.14, 9.3, 20.33], [-6.51, 10.98, 20.38], [3.27, 7.13, 20.41], [0.86, 8.79, 20.39], [-1.47, 10.55, 20.36], [-3.82, 12.25, 20.37], [-6.24, 13.91, 20.4], [4.99, 7.02, 21.87], [2.52, 8.59, 21.86], [0.18, 10.34, 21.86], [-2.09, 12.14, 21.83], [-4.52, 13.8, 21.88], [2.28, 5.71, 21.91], [-0.21, 7.38, 21.86], [-2.5, 9.18, 21.84], [-4.76, 10.88, 21.81], [-7.19, 12.48, 21.85], [-9.31, 10.16, 2.39], [-10.76, 8.02, 2.33], [-6.28, 5.94, 2.28], [-4.78, 8.02, 2.27], [-6.26, 10.12, 2.33], [-7.82, 8.03, 2.36], [-3.24, 5.98, 2.32], [-4.74, 3.88, 2.28], [-0.24, 1.74, 2.41], [1.21, 3.88, 2.35], [-0.29, 5.99, 2.38], [-1.72, 3.87, 2.39], [2.69, 3.85, 4.45], [1.19, 1.74, 4.53], [-6.26, 8.04, 4.41], [-7.75, 5.94, 4.44], [-9.27, 8.05, 4.43], [-7.76, 10.15, 4.46], [-3.28, 8.06, 4.41], [-4.77, 5.95, 4.43], [-0.28, 3.87, 4.47], [-1.77, 1.75, 4.5], [-3.27, 3.86, 4.45], [-1.78, 5.97, 4.5], [-0.29, 1.76, 6.61], [1.2, 3.86, 6.56], [-6.27, 10.15, 6.56], [-7.76, 8.04, 6.48], [-9.22, 10.18, 6.58], [-10.72, 8.07, 6.54], [-6.27, 5.93, 6.55], [-4.78, 8.04, 6.52], [-0.28, 5.98, 6.62], [-1.76, 3.86, 6.57], [-3.28, 5.94, 6.58], [-4.79, 3.83, 6.55], [-0.26, 3.88, 8.72], [-1.75, 1.78, 8.75], [-9.19, 8.06, 8.63], [-7.74, 10.2, 8.68], [2.69, 3.89, 8.66], [1.26, 1.76, 8.66], [-6.34, 8.03, 8.62], [-7.77, 5.9, 8.65], [-3.25, 3.85, 8.67], [-1.78, 5.95, 8.74], [-3.29, 8.02, 8.67], [-4.84, 5.92, 8.63], [-0.23, 5.97, 11.04], [-1.74, 3.89, 10.74], [-9.14, 10.2, 10.99], [-10.7, 8.12, 10.53], [-0.04, 1.87, 10.91], [1.33, 4.01, 10.77], [-6.28, 10.2, 10.98], [-7.74, 8.06, 10.74], [-3.54, 5.91, 10.91], [-4.57, 3.68, 10.69], [-6.39, 5.73, 11.0], [-4.87, 8.01, 10.5], [1.92, 2.69, 13.21], [-0.4, 4.42, 13.21], [-2.67, 6.22, 13.21], [-5.12, 7.88, 13.14], [-7.55, 9.55, 13.18], [-0.79, 1.46, 13.21], [-3.04, 3.25, 13.22], [-5.32, 4.98, 13.24], [-7.79, 6.61, 13.19], [-10.25, 8.25, 13.15], [2.96, 4.17, 14.65], [0.56, 5.87, 14.69], [-4.74, 3.38, 14.7], [-7.11, 5.07, 14.64], [-6.55, 10.93, 14.64], [0.27, 2.88, 14.68], [-2.06, 4.63, 14.7], [-4.4, 6.35, 14.67], [-6.84, 8.01, 14.64], [-9.26, 9.67, 14.65], [1.98, 2.77, 16.09], [-0.39, 4.46, 16.1], [-2.76, 6.18, 16.1], [-5.14, 7.88, 16.06], [-7.55, 9.54, 16.07], [-0.7, 1.5, 16.1], [-3.07, 3.21, 16.1], [-5.44, 4.92, 16.09], [-7.84, 6.6, 16.07], [-10.24, 8.26, 16.07], [2.99, 4.18, 17.53], [0.6, 5.87, 17.55], [-1.78, 7.58, 17.53], [-7.14, 5.06, 17.5], [-6.55, 10.95, 17.51], [0.3, 2.91, 17.54], [-2.08, 4.61, 17.54], [-4.46, 6.33, 17.52], [-6.84, 8.02, 17.51], [-9.24, 9.68, 17.52], [1.99, 2.78, 18.98], [-0.4, 4.46, 18.98], [-2.78, 6.16, 18.97], [-5.14, 7.88, 18.94], [-7.53, 9.56, 18.97], [-0.7, 1.5, 19.0], [-3.09, 3.19, 18.98], [-5.45, 4.92, 18.95], [-7.83, 6.62, 18.94], [-10.23, 8.28, 18.96], [-6.33, 14.38, 2.39], [-7.78, 12.24, 2.33], [-3.3, 10.15, 2.28], [-1.79, 12.24, 2.26], [-3.28, 14.34, 2.33], [-4.84, 12.25, 2.36], [-0.26, 10.19, 2.32], [-1.76, 8.1, 2.29], [2.74, 5.96, 2.41], [4.19, 8.1, 2.35], [2.69, 10.21, 2.38], [1.26, 8.08, 2.39], [5.67, 8.06, 4.46], [4.17, 5.96, 4.53], [-3.27, 12.26, 4.4], [-4.78, 10.15, 4.44], [-6.29, 12.27, 4.42], [-4.78, 14.37, 4.46], [-0.29, 12.28, 4.41], [-1.78, 10.17, 4.43], [2.69, 8.09, 4.48], [1.21, 5.97, 4.51], [-0.29, 8.08, 4.45], [1.2, 10.19, 4.5], [2.68, 5.98, 6.62], [4.18, 8.08, 6.56], [-3.28, 14.37, 6.56], [-4.8, 12.27, 6.45], [-6.25, 14.4, 6.57], [-7.75, 12.29, 6.54], [-3.3, 10.16, 6.54], [-1.77, 12.26, 6.53], [2.7, 10.19, 6.61], [1.2, 8.09, 6.61], [-0.3, 10.16, 6.58], [-1.79, 8.06, 6.55], [2.72, 8.1, 8.74], [1.21, 6.02, 8.76], [-6.22, 12.28, 8.62], [-4.76, 14.44, 8.68], [5.68, 8.1, 8.66], [4.24, 5.98, 8.66], [-3.4, 12.27, 8.56], [-4.81, 10.11, 8.66], [-0.32, 8.1, 8.76], [1.21, 10.16, 8.72], [-0.31, 12.22, 8.72], [-1.88, 10.15, 8.62], [2.83, 10.15, 11.04], [1.22, 8.11, 10.75], [-6.16, 14.42, 10.99], [-7.72, 12.33, 10.53], [2.94, 6.09, 10.92], [4.35, 8.2, 10.76], [-3.3, 14.45, 10.98], [-4.81, 12.28, 10.74], [-0.6, 10.15, 10.91], [-1.9, 7.89, 10.78], [-3.42, 10.06, 10.98], [-2.09, 12.23, 10.46], [4.9, 6.91, 13.21], [2.58, 8.64, 13.21], [0.32, 10.42, 13.22], [-2.16, 12.1, 13.16], [-4.57, 13.78, 13.18], [2.19, 5.68, 13.21], [-0.1, 7.48, 13.22], [-2.38, 9.18, 13.22], [-4.82, 10.79, 13.18], [-7.27, 12.47, 13.15], [5.95, 8.38, 14.66], [3.55, 10.09, 14.69], [-1.75, 7.61, 14.71], [-4.13, 9.29, 14.65], [-3.57, 15.15, 14.64], [3.25, 7.1, 14.69], [0.92, 8.85, 14.7], [-1.43, 10.56, 14.65], [-3.86, 12.23, 14.64], [-6.27, 13.88, 14.65], [4.96, 6.99, 16.09], [2.59, 8.68, 16.1], [0.22, 10.4, 16.1], [-2.16, 12.1, 16.06], [-4.57, 13.76, 16.07], [2.28, 5.72, 16.1], [-0.08, 7.43, 16.1], [-2.46, 9.14, 16.09], [-4.86, 10.82, 16.07], [-7.26, 12.48, 16.06], [5.97, 8.4, 17.54], [3.58, 10.09, 17.55], [1.2, 11.8, 17.53], [-4.16, 9.28, 17.5], [-3.57, 15.17, 17.51], [3.28, 7.13, 17.54], [0.9, 8.83, 17.54], [-1.47, 10.55, 17.52], [-3.86, 12.23, 17.51], [-6.25, 13.89, 17.52], [4.97, 7.0, 18.98], [2.58, 8.68, 18.98], [0.2, 10.38, 18.97], [-2.16, 12.1, 18.94], [-4.55, 13.78, 18.97], [2.28, 5.72, 19.0], [-0.1, 7.41, 18.98], [-2.47, 9.14, 18.95], [-4.85, 10.83, 18.94], [-7.24, 12.5, 18.96], [-6.38, 3.67, 11.72]], "top_of_the_easiest_route_A": [[-9.37, 7.98, 0.03], [-7.83, 10.12, 0.5], [-2.6, 7.62, 24.01], [-4.74, 5.96, 0.29], [-6.54, 7.94, 0.08], [-7.87, 5.76, 0.23], [-3.02, 3.96, 0.14], [-1.65, 6.1, 0.28], [2.67, 3.87, 0.05], [1.2, 1.73, 0.28], [-0.2, 3.88, 0.05], [-1.74, 1.77, 0.51], [2.99, 4.18, 20.41], [0.58, 5.85, 20.42], [-1.83, 7.57, 20.38], [-7.12, 5.09, 20.33], [-9.5, 6.76, 20.38], [0.29, 2.91, 20.41], [-2.12, 4.57, 20.39], [-4.45, 6.33, 20.36], [-6.8, 8.03, 20.37], [-9.22, 9.69, 20.4], [2.0, 2.8, 21.87], [-0.46, 4.38, 21.86], [-2.8, 6.12, 21.86], [-5.07, 7.92, 21.83], [-7.5, 9.58, 21.88], [-0.7, 1.5, 21.91], [-3.19, 3.16, 21.86], [-5.48, 4.96, 21.84], [-7.74, 6.66, 21.81], [-10.17, 8.26, 21.85], [-6.39, 12.2, 0.03], [-4.85, 14.34, 0.5], [0.38, 11.84, 24.01], [-1.76, 10.18, 0.29], [-3.55, 12.16, 0.08], [-4.89, 9.98, 0.23], [-0.04, 8.18, 0.14], [1.33, 10.32, 0.28], [5.66, 8.09, 0.05], [4.18, 5.95, 0.28], [2.78, 8.1, 0.05], [1.24, 5.99, 0.51], [5.98, 8.4, 20.41], [3.56, 10.07, 20.42], [1.15, 11.79, 20.38], [-4.14, 9.3, 20.33], [-6.51, 10.98, 20.38], [3.27, 7.13, 20.41], [0.86, 8.79, 20.39], [-1.47, 10.55, 20.36], [-3.82, 12.25, 20.37], [-6.24, 13.91, 20.4], [4.99, 7.02, 21.87], [2.52, 8.59, 21.86], [0.18, 10.34, 21.86], [-2.09, 12.14, 21.83], [-4.52, 13.8, 21.88], [2.28, 5.71, 21.91], [-0.21, 7.38, 21.86], [-2.5, 9.18, 21.84], [-4.76, 10.88, 21.81], [-7.19, 12.48, 21.85], [-9.31, 10.18, 2.4], [-10.75, 8.02, 2.33], [-6.29, 5.94, 2.28], [-4.78, 8.02, 2.26], [-6.27, 10.12, 2.34], [-7.82, 8.04, 2.36], [-3.26, 5.95, 2.32], [-4.75, 3.88, 2.29], [-0.24, 1.74, 2.42], [1.21, 3.88, 2.36], [-0.3, 5.98, 2.37], [-1.72, 3.86, 2.4], [2.7, 3.87, 4.48], [1.2, 1.75, 4.55], [-6.25, 8.05, 4.41], [-7.75, 5.94, 4.45], [-9.25, 8.06, 4.44], [-7.75, 10.17, 4.47], [-3.29, 8.06, 4.39], [-4.77, 5.94, 4.43], [-0.29, 3.85, 4.49], [-1.78, 1.74, 4.54], [-3.28, 3.82, 4.47], [-1.83, 5.91, 4.5], [-0.28, 1.77, 6.64], [1.23, 3.9, 6.59], [-6.25, 10.17, 6.57], [-7.73, 8.06, 6.49], [-9.2, 10.2, 6.59], [-10.71, 8.09, 6.56], [-6.25, 5.92, 6.55], [-4.76, 8.04, 6.53], [-0.32, 5.95, 6.6], [-1.81, 3.81, 6.61], [-3.29, 5.93, 6.59], [-4.74, 3.79, 6.56], [-0.23, 3.89, 8.74], [-1.69, 1.83, 8.79], [-9.14, 8.07, 8.63], [-7.7, 10.21, 8.69], [2.74, 3.91, 8.68], [1.3, 1.78, 8.67], [-6.28, 8.05, 8.62], [-7.73, 5.91, 8.67], [-3.28, 3.83, 8.75], [-1.76, 5.93, 8.74], [-3.22, 8.01, 8.67], [-4.82, 5.92, 8.65], [-0.2, 5.95, 11.04], [-1.75, 3.88, 10.76], [-9.1, 10.22, 11.0], [-10.6, 8.12, 10.53], [0.03, 1.92, 10.96], [1.4, 4.03, 10.79], [-6.23, 10.2, 10.99], [-7.69, 8.06, 10.75], [-3.52, 5.85, 10.92], [-4.84, 3.66, 10.79], [-6.35, 5.86, 10.99], [-4.8, 8.02, 10.51], [1.94, 2.7, 13.22], [-0.4, 4.43, 13.22], [-2.67, 6.22, 13.21], [-5.1, 7.89, 13.15], [-7.53, 9.56, 13.18], [-0.77, 1.48, 13.25], [-3.07, 3.27, 13.22], [-5.34, 4.97, 13.23], [-7.77, 6.59, 13.18], [-10.24, 8.25, 13.16], [2.97, 4.17, 14.66], [0.56, 5.87, 14.7], [-4.72, 3.39, 14.72], [-7.1, 5.08, 14.65], [-6.54, 10.93, 14.65], [0.27, 2.88, 14.7], [-2.06, 4.63, 14.7], [-4.41, 6.34, 14.66], [-6.82, 8.01, 14.64], [-9.24, 9.67, 14.66], [1.99, 2.77, 16.1], [-0.39, 4.46, 16.11], [-2.76, 6.18, 16.1], [-5.14, 7.88, 16.06], [-7.54, 9.54, 16.08], [-0.7, 1.5, 16.11], [-3.06, 3.22, 16.11], [-5.44, 4.92, 16.09], [-7.83, 6.61, 16.07], [-10.23, 8.26, 16.07], [2.99, 4.18, 17.54], [0.6, 5.87, 17.55], [-1.78, 7.58, 17.54], [-7.14, 5.06, 17.51], [-6.55, 10.95, 17.52], [0.3, 2.91, 17.55], [-2.08, 4.61, 17.54], [-4.45, 6.33, 17.52], [-6.83, 8.02, 17.51], [-9.23, 9.68, 17.53], [2.0, 2.78, 18.98], [-0.4, 4.46, 18.99], [-2.78, 6.16, 18.97], [-5.14, 7.88, 18.94], [-7.53, 9.56, 18.97], [-0.7, 1.51, 19.0], [-3.09, 3.2, 18.98], [-5.45, 4.92, 18.95], [-7.83, 6.62, 18.94], [-10.22, 8.28, 18.97], [-6.32, 14.39, 2.39], [-7.77, 12.24, 2.34], [-3.32, 10.17, 2.27], [-1.79, 12.25, 2.27], [-3.28, 14.34, 2.34], [-4.85, 12.26, 2.36], [-0.28, 10.19, 2.3], [-1.86, 8.1, 2.16], [2.74, 5.95, 2.4], [4.21, 8.1, 2.33], [2.7, 10.21, 2.38], [1.3, 8.08, 2.33], [5.69, 8.07, 4.45], [4.17, 5.98, 4.56], [-3.28, 12.28, 4.4], [-4.77, 10.17, 4.45], [-6.28, 12.28, 4.45], [-4.77, 14.39, 4.47], [-0.29, 12.28, 4.41], [-1.83, 10.21, 4.42], [2.72, 8.08, 4.4], [1.2, 5.94, 4.47], [-0.46, 8.07, 4.19], [1.18, 10.2, 4.45], [2.62, 6.18, 6.71], [4.28, 8.09, 6.57], [-3.26, 14.39, 6.57], [-4.76, 12.28, 6.49], [-6.22, 14.42, 6.6], [-7.74, 12.33, 6.57], [-3.29, 10.15, 6.55], [-1.79, 12.27, 6.52], [2.62, 9.97, 6.7], [0.87, 8.08, 6.0], [-0.33, 10.18, 6.56], [-1.82, 8.05, 6.51], [2.97, 8.1, 9.09], [1.25, 5.96, 8.84], [-6.16, 12.27, 8.64], [-4.71, 14.43, 8.7], [5.72, 8.12, 8.72], [4.33, 5.94, 8.69], [-3.31, 12.27, 8.62], [-4.75, 10.12, 8.68], [-0.17, 8.06, 8.69], [1.22, 10.17, 8.81], [-0.27, 12.22, 8.67], [-1.83, 10.14, 8.64], [2.81, 10.16, 11.08], [1.19, 8.09, 10.86], [-6.1, 14.44, 11.03], [-7.65, 12.32, 10.54], [3.03, 6.09, 10.97], [4.56, 8.28, 11.0], [-3.24, 14.42, 10.99], [-4.71, 12.28, 10.75], [-0.54, 10.06, 10.92], [-1.86, 7.88, 10.79], [-3.36, 10.08, 10.99], [-1.83, 12.24, 10.51], [4.92, 6.89, 13.26], [2.6, 8.64, 13.24], [0.32, 10.44, 13.21], [-2.11, 12.11, 13.15], [-4.54, 13.77, 13.19], [2.19, 5.69, 13.23], [-0.1, 7.49, 13.24], [-2.37, 9.19, 13.23], [-4.79, 10.8, 13.19], [-7.25, 12.46, 13.16], [5.96, 8.38, 14.67], [3.55, 10.09, 14.7], [-1.75, 7.61, 14.72], [-4.12, 9.3, 14.65], [-3.56, 15.16, 14.64], [3.26, 7.1, 14.7], [0.93, 8.85, 14.7], [-1.42, 10.56, 14.66], [-3.84, 12.23, 14.65], [-6.26, 13.87, 14.67], [4.97, 6.99, 16.11], [2.59, 8.68, 16.12], [0.23, 10.4, 16.1], [-2.15, 12.1, 16.06], [-4.55, 13.76, 16.08], [2.28, 5.72, 16.11], [-0.08, 7.44, 16.11], [-2.45, 9.14, 16.09], [-4.84, 10.82, 16.07], [-7.25, 12.48, 16.07], [5.98, 8.4, 17.54], [3.58, 10.09, 17.55], [1.21, 11.8, 17.54], [-4.15, 9.28, 17.51], [-3.56, 15.17, 17.52], [3.28, 7.13, 17.55], [0.9, 8.83, 17.55], [-1.47, 10.55, 17.52], [-3.85, 12.23, 17.51], [-6.25, 13.89, 17.53], [4.98, 7.0, 18.98], [2.58, 8.68, 18.99], [0.2, 10.38, 18.97], [-2.16, 12.1, 18.94], [-4.55, 13.78, 18.97], [2.28, 5.72, 19.0], [-0.1, 7.41, 18.98], [-2.47, 9.14, 18.96], [-4.84, 10.83, 18.94], [-7.24, 12.5, 18.97], [1.75, 7.99, 7.72]]}, "run_times": ["search for forms and paths on the learned potential PET-MAD (285 atoms): 11,495 s on 16 vCPUs (AMD EPYC).", "r²SCAN relaxations of forms, paths and saddles in the DFT code, 6 runs (285 atoms): 45 to 99 s each on one H100.", "force constants on the learned potential PET-MAD, from which DFT's optimiser starts, 5 runs (285 atoms): 221 to 315 s each on 8 vCPUs (AMD EPYC, Intel Xeon).", "search for forms and paths on the learned potential PET-MAD, 6 runs (129 to 285 atoms): 4 to 326 s each on 8 vCPUs (AMD EPYC, Intel Xeon).", "r²SCAN single point, with a search for lower electronic states, in the DFT code, 14 runs (129 to 285 atoms): 34 to 110 s each on one H100.", "PBEsol stresses of the perfect crystal, for its lattice, in the DFT code (2 atoms): 5 s on 16 vCPUs (AMD EPYC).", "PBEsol single point, with a search for lower electronic states, in the DFT code, 4 runs (129 to 285 atoms): 21 to 57 s each on one H100.", "RPBE stresses of the perfect crystal, for its lattice, in the DFT code (2 atoms): 5 s on 16 vCPUs (AMD EPYC).", "RPBE single point, with a search for lower electronic states, in the DFT code, 5 runs (129 to 285 atoms): 27 to 55 s each on one H100.", "PBEsol single point, with a search for lower electronic states, in the DFT code, 2 runs (128 to 284 atoms): 22 to 133 s each on one H200.", "r²SCAN relaxations of forms, paths and saddles in the DFT code, 2 runs (129 atoms): 376 to 406 s each on 8 vCPUs (AMD EPYC 9755).", "r²SCAN single point, with a search for lower electronic states, in the DFT code (128 atoms): 307 s on 16 vCPUs (AMD EPYC).", "RPBE single point, with a search for lower electronic states, in the DFT code (128 atoms): 21 s on one H200."]}